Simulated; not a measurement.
{"formula": "La5Rh2Au5", "space_group": "C2/m", "property": "electric field gradients and quadrupole couplings", "method": {"name": "r²SCAN", "program": "dft", "known_error": "These runs use's own PAW data, which differ from the ground state's."}, "notes": ["The gradients are for atoms at rest. Vzz is the tensor's principal value of largest size. A coupling is the size of eQVzz/h, for the isotope's tabulated quadrupole moment Q (Stone, IAEA, INDC(NDS)-0833, 2021). A site's number counts its element's sites in the structure's order.", "Spin–orbit coupling is left out, which can move the gradients at and beside Au. In our tests it moved some heavy elements' by next to nothing, and Bi's in Bi₂Se₃ by over half.", "At La1, La2, La3 and Rh, a coarser mesh of k-points may change the gradient by up to a quarter, or by 0.04 × 10²¹ V/m² where it is small."], "caution": "Some of these results are doubtful; see the notes after them.", "values": {"sites": {"La1": {"Vzz_1e21_V_per_m2": 3.39, "asymmetry": 0.94, "isotope": "139La", "quadrupole_coupling_size_MHz": 16.9, "highest_NQR_line_MHz": 3.27}, "La2": {"Vzz_1e21_V_per_m2": 4.56, "asymmetry": 0.37, "isotope": "139La", "quadrupole_coupling_size_MHz": 22.7, "highest_NQR_line_MHz": 4.8}, "La3": {"Vzz_1e21_V_per_m2": -5.4, "asymmetry": 0.87, "isotope": "139La", "quadrupole_coupling_size_MHz": 26.9, "highest_NQR_line_MHz": 5.3}, "Rh": {"Vzz_1e21_V_per_m2": -12.5, "asymmetry": 0.73}, "Au1": {"Vzz_1e21_V_per_m2": -10.7, "asymmetry": 0.31, "Vzz_axis": "towards a neighbouring Au", "isotope": "197Au", "quadrupole_coupling_size_MHz": 142, "highest_NQR_line_MHz": 72.0}, "Au2": {"Vzz_1e21_V_per_m2": 28.3, "asymmetry": 0.16, "Vzz_axis": "at 88° to its shortest bond (to Rh)", "isotope": "197Au", "quadrupole_coupling_size_MHz": 374, "highest_NQR_line_MHz": 188}, "Au3": {"Vzz_1e21_V_per_m2": -30.9, "asymmetry": 0.04, "Vzz_axis": "towards a neighbouring Rh", "isotope": "197Au", "quadrupole_coupling_size_MHz": 409, "highest_NQR_line_MHz": 205}}}, "structure": {"cell": {"a": 17.196, "b": 4.063, "c": 11.953, "beta": 133.25}, "sites": [["La", "2a", 0, 0, 0], ["La", "4i", 0.1083, 0, 0.4058], ["La", "4i", 0.1901, 0, 0.8079], ["Rh", "4i", 0.3817, 0, 0.7524], ["Au", "2d", 0, 0.5, 0.5], ["Au", "4i", 0.2553, 0, 0.32], ["Au", "4i", 0.4152, 0, 0.1319]], "relaxed_in": "r²SCAN", "starting_structure": "a calculated one from the Alexandria database"}, "ground_state": {"method": "r²SCAN", "program": "dft", "energy_above_hull_meV_per_atom": 23, "magnetic_order": "none"}, "notes_on_the_results": {"notes": ["By Löwdin's projections in the DFT code, Au1's d orbitals hold 9.68 electrons, and dxy + dx²−y² − (dxz + dyz)/2 − dz² is 0.00, with z along the axis of Vzz; Au2's d orbitals hold 9.59 electrons, and dxy + dx²−y² − (dxz + dyz)/2 − dz² is 0.00, with z along the axis of Vzz; Au3's d orbitals hold 9.58 electrons, and dxy + dx²−y² − (dxz + dyz)/2 − dz² is +0.05, with z along the axis of Vzz. These counts move charge from anions to cations, so they compare only between sites with like neighbours, and to about 0.03 electron. A positive imbalance makes Vzz more positive, but uneven p orbitals, which aren't counted, often outweigh it.", "The gradient at Au1, Au2 and Au3 is less sure than the known error says. Those of linear gold(I) were 11 to 38% too small, and those of square-planar gold(III) up to 1.9 mm/s off, most of all where the measured one is near zero.", "Where the asymmetry is near 1, Vzz's sign and axis say little."]}, "run_times": {"this_property": ["r²SCAN single point with electric field gradients (12 atoms, 648 k-points): 47 s on 16 vCPUs (Intel Xeon).", "r²SCAN single point with electric field gradients on a coarser k-mesh as a check (12 atoms, 288 k-points): 1.7 min on 4 vCPUs (Intel Xeon).", "r²SCAN single point (12 atoms, 288 k-points): 22 s on 16 vCPUs (AMD EPYC).", "Together these used 25 vCPU-minutes."]}}